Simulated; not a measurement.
{"formula": "Pd3P2S8", "space_group": "P-3m1", "property": "point defect", "of": {"defect": "S vacancy", "site": ["S", "2d", "1/3", "2/3", 0.5972]}, "method": {"name": "HSE06 supercell at one k-point, with the atoms held where r²SCAN+rVV10 left them after a search in PBEsol, and corrected for its size", "program": "VASP 6.6.1, with our DFT code for the band gap and the permittivities, and pydefect 0.10.1 for the correction", "known_error": "Seven anion vacancies' levels were 0.5 eV from measured ones on average."}, "notes": ["In such a compound of Pd, HSE06's gap may be too wide as well as too narrow, and the levels' depths err with it.", "The remaining notes are on the crystal's structure and ground state.", "The gap in r²SCAN+rVV10 is typically 20 to 30% too narrow, by our tests."], "structure": {"cell": {"a": 6.882, "c": 7.242}, "sites": [["Pd", "3e", 0.5, 0, 0], ["P", "2d", "1/3", "2/3", 0.3333], ["S", "2d", "1/3", "2/3", 0.5972], ["S", "6i", 0.1794, 0.8206, 0.1872]], "relaxed_in": "r²SCAN+rVV10", "starting_structure": "a measured one from the Crystallography Open Database"}, "values": {"host_band_gap_eV": 2.6, "stable_charges": [0], "transition_levels": []}, "ground_state": {"method": "r²SCAN+rVV10", "program": "our DFT code", "energy_above_hull_meV_per_atom": 0, "magnetic_order": "none"}, "notes_on_the_results": {"notes": ["Charges from +2 to −2 were calculated, in a supercell of 52 atoms whose images lie 10.0 Å apart. There, at one mean-value k-point, away from Γ, VASP relaxed eight defect structures with PBEsol, and then, with r²SCAN+rVV10, the best at each charge that the defect held. A relaxation stops, often at its first step in the second functional, once it is predicted to gain under 4 meV more in the first or 8 meV in the second, and that gain is counted. One that runs out of steps may have up to 50 meV left. The size correction (after Kumagai and Oba) uses a static permittivity of 6.9 to 8.1 by axis. Of two sites it is on the one that is lowest at a charge of +2, by 1.17 eV in PBEsol. Its other charges were started only there, and on another site its levels may differ.", "VASP then ran HSE06 on two of the defect's structures and on the perfect cell, with the atoms held. Those are the states that were stable in r²SCAN or might become so, and the hybrid hasn't tested any other charge. The valence-band top is the perfect cell's highest level, moved by r²SCAN's step from its k-point to the true top, and the gap of 2.6 eV is HSE06's by our DFT code.", "The defect is neutral at every Fermi level, with no level found in the gap. No positive state was found to be stable in the gap. No negative state was found to be stable in the gap (though the crossing (0/−1) lies only 0.19 eV inside the conduction band).", "Counting from the valence-band top, the study from r²SCAN+rVV10's energies, in the same gap, has no level in the gap.", "At a charge of 0, its nearest P (at first 1.91 Å away) moves about 0.15 Å inwards."]}, "run_times": {"this_property": ["Our DFT code, r²SCAN single point, 2 runs (13 atoms): 10 s (48 k-points) and 12 s (144 k-points) on 4 vCPUs (AMD EPYC).", "Our DFT code, r²SCAN single point with band energies, 3 runs (13 atoms): from 9 s (48 k-points, bands at 19 k-points) to 13 s (48 k-points, bands at 40 k-points) on 4 vCPUs (AMD EPYC), summing to 33 s.", "Our DFT code, HSE06 single point (13 atoms, 48 k-points): 34 s on 16 vCPUs (AMD EPYC).", "Our DFT code, r²SCAN DFPT Γ-point phonons, permittivity and Born charges with their ground state (13 atoms, 4×4×4 k-mesh, further k-points of its own for the field's response): 40 s on 16 vCPUs (AMD EPYC).", "pydefect, finite-size charge corrections, 10 runs: 2 to 3 s each on 4 vCPUs, summing to 24 s.", "Its runs, timed or not, include those on the perfect crystal, and the semilocal search for the defect's structures."]}}